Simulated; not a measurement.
{"formula": "Na3BiPu2S6", "space_group": "C2/m", "property": "orbital make-up of the electronic states", "method": {"name": "r²SCAN, with Löwdin's projections of the states", "program": "our DFT code", "known_error": "In our tests on 61 crystals, our DFT code and VASP agreed within 0.05 eV on a centre and 1 point on a share nine times in ten, but another choice of orbitals often changes a share by 10 to 60% of itself, and typically moves a centre by 0.1 eV, or by 0.3 for an early metal's d and 0.7 for a metal's p."}, "notes": ["Our DFT code projects the states on free atoms' orbitals, made orthogonal by Löwdin's method, and our own script averages over energy, so counts and shares are approximate.", "A shell's centre is the mean energy of the middle 80% of its filled states, over all its element's atoms, and its marks are the means around their 10% and 90% points. Its count includes its share of the bonds, so a formally empty shell has one too.", "Energies are from the valence-band top, and states are counted down to −12 eV, or −17 for Bi 6s, Bi 6p, Pu 6d and S 3p. A shell may have gaps between its marks, so its centre is a mean and needn't be a level. Weight in a distant band can pull a mark far out, and the centre too.", "In reality the 5f states of Pu are much changed by spin–orbit coupling and by correlation, which are left out, so their figures are only a rough guide.", "The shares of the highest filled and the lowest empty state are means over any states that are degenerate with them. Those within 0.3 eV can differ, since a flatter band nearby can outweigh that state.", "The rest of the states lies in shells that aren't named, such as most elements' outer s, or in no orbital, as between the atoms. Most metals' empty p shells aren't projected on, so their neighbours' counts and shares take in part of that weight.", "The d shell of Pu is wide enough to take in part of the neighbours' states, so its weight in the filled states can be too high.", "These states are calculated without spin–orbit coupling, which would split Bi 6p.", "The remaining notes are on the crystal's structure and ground state.", "A partly filled 5f shell has several states in r²SCAN, and a calculation can end in one that is up to 0.1 eV per atom above the lowest, with another gap and another ranking of the magnetic orders.", "r²SCAN puts the filled 5f levels of plutonium too high and the empty ones too low, so the real gap may be much wider than r²SCAN's.", "With spin–orbit coupling a gap in r²SCAN is usually too narrow, so it needn't be nearer the real one than the gap without.", "r²SCAN can choose the wrong magnetic order, or give one to a crystal that really has none."], "caution": "The crystal's structure or ground state is in some doubt; see the notes after the results.", "values": {"filled_shells": {"Bi 6s": {"electrons_per_atom": 2.0, "centre_eV": -10.4, "lower_mark_eV": -13.8, "upper_mark_eV": -2.3}, "Bi 6p": {"electrons_per_atom": 2.1, "centre_eV": null, "lower_mark_eV": null, "upper_mark_eV": -3.4}, "Pu 6d": {"electrons_per_atom": 2.0, "centre_eV": null, "lower_mark_eV": null, "upper_mark_eV": -2.2}, "Pu 5f": {"electrons_per_atom": 5.3, "centre_eV": -0.59, "lower_mark_eV": -2.1, "upper_mark_eV": -0.1}, "S 3p": {"electrons_per_atom": 4.8, "centre_eV": -2.83, "lower_mark_eV": -4.3, "upper_mark_eV": -1.8}}, "shares_within_0.3_eV_of_the_valence_band_top_percent": {"Pu 5f": 93, "S 3p": 5, "Pu 6d": 1, "the rest": 1}, "shares_within_0.3_eV_of_the_conduction_band_bottom_percent": {"Pu 5f": 87, "S 3p": 7, "Pu 6d": 3, "Bi 6p": 1, "the rest": 2}, "shares_of_the_highest_filled_state_percent": {"Pu 5f": 99}, "shares_of_the_lowest_empty_state_percent": {"Pu 5f": 85, "Bi 6p": 5, "Pu 6d": 4, "S 3p": 3, "the rest": 2}}, "structure": {"cell": {"a": 7.075, "b": 12.252, "c": 7.029, "beta": 109.6}, "sites": [["Na", "2a", 0, 0, 0], ["Na", "4g", 0, 0.3364, 0], ["Bi", "2d", 0, 0.5, 0.5], ["Pu", "4h", 0, 0.167, 0.5], ["S", "4i", 0.2421, 0, 0.7332], ["S", "8j", 0.2455, 0.3322, 0.7337]], "relaxed_in": "r²SCAN", "starting_structure": "a calculated one from the Alexandria database"}, "ground_state": {"method": "r²SCAN", "program": "our DFT code", "energy_above_hull_meV_per_atom": 0, "magnetic_order": "antiferromagnetic"}, "notes_on_the_results": {"notes": ["Part of Bi 6p lies far down, among the s bands, which pull its lower mark down to −11.8 eV, and can pull its centre too, which comes out at −4.99 eV, so neither is given as a value.", "Part of Pu 6d lies far down, among the s bands, which pull its lower mark down to −12.8 eV, and can pull its centre too, which comes out at −5.21 eV, so neither is given as a value.", "The remaining notes are on the crystal's structure and ground state.", "The ground state's moments on plutonium are the spins alone, without the orbital moments that spin–orbit coupling brings. The real moments on plutonium, and their order, may be quite different, or they may vanish.", "In its magnetic order, a distortion shifts atoms by up to 0.02 Å, which is averaged out in the structure that is given.", "The ground state's band edges weren't searched for again with spin–orbit coupling, so its gap with that may be too wide."]}, "run_times": {"this_property": ["Our DFT code, r²SCAN single point with density of states (48 atoms, 36 k-points, 210-point k-mesh for the density of states, spin-polarised): 29 min on 32 vCPUs (Intel Xeon)."]}}